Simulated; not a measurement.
{"formula": "CrFeAlB2", "space_group": "Amm2", "property": "plasma frequency and Fermi velocity", "method": {"name": "r²SCAN", "program": "The DFT code and BoltzTraP2 26.3.1", "known_error": "In our tests on 28 metals, its plasma frequencies missed the measured ones by 13% in the median and were mostly too high, most of all in the magnets Fe and FeSn, at 1.7 and 2.6 times the measured."}, "notes": ["BoltzTraP2 interpolated the bands from 678 irreducible k-points. The sums over the Fermi surface are at 300 K, without spin–orbit coupling. The plasma frequency is Drude's, unscreened. All electrons are taken to have one mean free path λ, which isn't calculated. Correlations that make electrons heavier are left out.", "These are the figures of the magnetic order that is given, and can change much with that order.", "The remaining notes are on the crystal's structure and ground state.", "r²SCAN puts the magnetic metals Cr, Fe and Co too low in energy beside many of their compounds, so one that has been made can seem unstable, most of all where that element is among its competing phases.", "r²SCAN can give a metal moments that are too large, or that the real one lacks, and can choose the wrong order."], "caution": "Some of these results are doubtful; see the notes after them.", "structure": {"cell": {"a": 2.926, "b": 2.884, "c": 10.928}, "sites": [["Cr", "2a", 0, 0, 0], ["Fe", "2a", 0, 0, 0.2969], ["Al", "2b", 0.5, 0, 0.6506], ["B", "2b", 0.5, 0, 0.4446], ["B", "2b", 0.5, 0, 0.8553]], "relaxed_in": "r²SCAN", "starting_structure": "a calculated one from the Open Quantum Materials Database"}, "values": {"plasma_frequency_eV": 1.3, "rms_fermi_velocity_1e5_m_per_s": 2.11, "resistivity_times_mean_free_path_1e-16_ohm_m2": 70.3, "lowest_plasma_frequency_eV": 1.19, "highest_plasma_frequency_eV": 1.42, "resistivity_times_mean_free_path_along_best_axis_1e-16_ohm_m2": 63.1, "resistivity_times_mean_free_path_along_worst_axis_1e-16_ohm_m2": 76.0, "spin_polarisation_of_current_percent": 70}, "ground_state": {"method": "r²SCAN", "program": "dft", "energy_above_hull_meV_per_atom": 16, "magnetic_order": "ferrimagnetic"}, "notes_on_the_results": {"notes": ["The plasma frequency is 1.42 eV along c, 1.27 along b and 1.19 along a, with a root mean square of 1.30.", "The resistivity times λ is 63.1 × 10⁻¹⁶ Ω m² along c, 73.2 along b and 76.0 along a, with a harmonic mean of 70.3.", "The mean plasma frequency is 1.20 eV for the majority spin and 0.50 eV for the minority spin, which add in squares. In these sums the two spins have 0.09 and 0.04 states per eV and atom, with root-mean-square velocities of 2.34 and 1.46 × 10⁵ m/s. With one relaxation time, the current's spin polarisation is 70%, in favour of the majority spin.", "In this method it has few carriers, whose number rests on a slight overlap of the bands, so these figures are only rough."]}, "run_times": {"this_property": ["r²SCAN single point with band energies, 3 runs (5 atoms, 2,160 k-points, spin-polarised): from 9 s (bands at 302 k-points) to 16 s (bands at 320 k-points) on 16 vCPUs (AMD EPYC), summing to 40 s.", "BoltzTraP2, band interpolation and Boltzmann transport, 2 runs (5 atoms, 6 bands): 5 s (302 irreducible k-points) and 7 s (678 irreducible k-points) on 4 vCPUs (AMD EPYC).", "Together these used 11 vCPU-minutes."]}}